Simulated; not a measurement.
{"formula": "NbRh3In2", "space_group": "P4/mmm", "property": "optical response and colour of a metal", "method": {"name": "r²SCAN", "program": "dft", "known_error": "In our tests on 21 metals, its reflectance near 633 nm missed the measured one by 4 percentage points in the median, but by 19 to 28 in copper, TiN and AuAl₂, and in an earlier test by 38 in VN."}, "notes": ["The spectrum is that of independent particles, without local fields or spin–orbit coupling. The free electrons' damping isn't calculated, but taken as 0.1 eV. The transitions between bands are smeared by 0.1 eV, and their lifetimes, which would smooth peaks and dips, are left out.", "A reflectance is a flat surface's at normal incidence, and the colour is that of its mirror reflection in daylight. They and ε are means over polarisations. The film is free-standing and has that mean ε, and the sunlight is AM1.5G. The sphere is far smaller than the wavelength, and a value for a range is a mean over photon energy.", "The lowest plasmon is taken as the first energy at which ε₁ rises through zero with an ε₂ under 2, or under 5 if that zero is sharp. The strongest peak of energy loss can lie far higher. Over 8 eV ε₁ often grazes zero, so the plasmon can be many eV wide, and another zero could have counted. Its energy hasn't been tested against measurement."], "structure": {"cell": {"a": 3.008, "c": 10.745}, "sites": [["Nb", "1a", 0, 0, 0], ["Rh", "1d", 0.5, 0.5, 0.5], ["Rh", "2h", 0.5, 0.5, 0.1654], ["In", "2g", 0, 0, 0.3349]], "relaxed_in": "r²SCAN", "starting_structure": "a calculated one from the Alexandria database"}, "values": {"unscreened_plasma_energy_of_free_electrons_eV": 4.81, "least_unscreened_plasma_energy_over_polarisations_eV": 4.5, "polarisation_of_plasmon_and_onset": "along c", "lowest_plasmon_eV": 12.55, "interband_onset_eV": null, "reflectance_percent": {"450 nm": 50, "550 nm": 56, "633 nm": 59, "650 nm": 59}, "permittivity_at_633_nm": {"ε1": -1.5, "ε2": 24}, "interband_ε2": {"0.5 eV": 43, "0.75 eV": 36, "1 eV": 36, "1.25 eV": 33, "1.5 eV": 25, "2 eV": 23, "3 eV": 13, "5 eV": 10}, "plasmonic_quality_−ε1/ε2_at_633_nm": 0.06, "colour_CIELAB": {"L*": 79, "a*": 1, "b*": 6, "C*": 6}, "sunlight_absorbed_by_an_opaque_piece_percent": 41, "daylight_through_a_10_nm_film_percent": 23, "width_of_hyperbolic_range_eV": 0.0, "absorption_of_a_small_sphere_in_water_um2_per_um3": {"400 to 700 nm": 15, "700 to 1350 nm": 4.3}, "mean_interband_ε2_from_800_to_2500_nm": 34}, "ground_state": {"method": "r²SCAN", "program": "dft", "energy_above_hull_meV_per_atom": 43, "magnetic_order": "none"}, "notes_on_the_results": {"notes": ["The free electrons' plasma energy is 4.81 eV (4.5 across c and 5.4 along c). The plasmon is given for light polarised along c, where the crystal conducts best. That polarisation's ε₁ first rises through zero at 2.71 eV, but with an ε₂ of 9.6 that is too damped to count as a plasmon. The lowest zero that is sharp, or has little loss, is the plasmon at 12.55 eV.", "For light polarised along c, the ε₂ of the transitions between bands is already over 1 at 0.3 eV, the lowest energy that is looked at, so no onset is given. A clear window, in which it stays under 1 just above the plasmon, is looked for only where the plasmon lies under 5 eV.", "At 633 nm, by axis, ε is 1.1 + 27i across c and −6.6 + 17i along c.", "The absorption of a small sphere of it in water has no strong, clear peak between 0.5 and 5 eV, but rises to 48 μm² per μm³ by 5 eV. The sphere's plasmon needs ε₁ near −3.5 and a small ε₂.", "From 0.83 eV to 2.00 eV, ε₁ is negative for one polarisation and positive for another, and that is the widest of several such stretches. But to count as hyperbolic it has to be larger in size than ε₂ in both, and no such range is 0.05 eV wide. Within that stretch it comes nearest at 1.36 eV, where ε is 9.1 + 27i across c and −32 + 32i along c."]}, "run_times": {"this_property": ["r²SCAN single point with independent-particle optics (6 atoms, 588 k-points, 147-point k-mesh for the optics, 97 bands, k·p interpolation between the k-points): 46 s on 4 vCPUs (AMD EPYC)."]}}